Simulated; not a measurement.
{"formula": "Ba12PdAu6", "space_group": "R-3", "property": "orbital make-up of the electronic states", "method": {"name": "r²SCAN, with Löwdin's projections of the states", "program": "our DFT code", "known_error": "In our tests on 61 crystals, our DFT code and VASP agreed within 0.05 eV on a centre and 1 point on a share nine times in ten, but another choice of orbitals often changes a share by 10 to 60% of itself, and typically moves a centre by 0.1 eV, or by 0.3 for an early metal's d and 0.7 for a metal's p."}, "notes": ["Our DFT code projects the states on free atoms' orbitals, made orthogonal by Löwdin's method, and our own script averages over energy, so counts and shares are approximate.", "A shell's centre is the mean energy of the middle 80% of its filled states, over all its element's atoms, and its marks are the means around their 10% and 90% points. Its count includes its share of the bonds, so a formally empty shell has one too.", "Energies are from the Fermi level, and states are counted down to −12 eV, or −17 for Ba 5p. A shell may have gaps between its marks, so its centre is a mean and needn't be a level. Weight in a distant band can pull a mark far out, and the centre too.", "Densities of states are of both spins, and are converged to about 5%, except beside narrow peaks and in dips. Those at the Fermi level are averaged over about 0.1 eV, so beside a steep edge they take in its tail.", "The rest of the states lies in shells that aren't named, such as most elements' outer s, or in no orbital, as between the atoms. Most metals' empty p shells aren't projected on, so their neighbours' counts and shares take in part of that weight.", "The empty d shell of Ba is projected on for the shares, and not for the counts.", "The d shell of Ba is wide enough to take in part of the neighbours' states, so its weight at the Fermi level can be too high.", "These states are calculated without spin–orbit coupling, which would split Au 5d and Ba 5p."], "values": {"filled_shells": {"Ba 5p": {"electrons_per_atom": 6.0, "centre_eV": -14.62, "lower_mark_eV": -14.9, "upper_mark_eV": -14.4}, "Pd 4d": {"electrons_per_atom": 9.7, "centre_eV": -3.31, "lower_mark_eV": -3.4, "upper_mark_eV": -3.2}, "Au 5d": {"electrons_per_atom": 9.8, "centre_eV": -4.83, "lower_mark_eV": -4.9, "upper_mark_eV": -4.7}}, "states_at_the_fermi_level_per_eV_per_atom": 0.79, "mean_states_per_eV_per_atom_in_ranges_from_the_fermi_level": {"−1.5 to 0 eV": 0.56, "−0.3 to 0 eV": 0.45, "0 to 0.3 eV": 1.26, "0 to 1.5 eV": 1.31}, "shares_at_the_fermi_level_percent": {"Ba 5d": 73, "Au 5d": 1, "the rest": 26}, "states_at_the_fermi_level_per_eV_per_atom_of_its_element": {"Ba 5d": 0.91, "Pd 4d": 0.038, "Au 5d": 0.026}}, "structure": {"cell": {"a": 14.516, "c": 13.619}, "sites": [["Ba", "18f", 0.0264, 0.215, 0.3934], ["Ba", "18f", 0.038, 0.2008, 0.8822], ["Pd", "3a", 0, 0, 0], ["Au", "18f", 0.0449, 0.2656, 0.6461]], "relaxed_in": "r²SCAN", "starting_structure": "a calculated one from the Alexandria database"}, "ground_state": {"method": "r²SCAN", "program": "our DFT code", "energy_above_hull_meV_per_atom": 21, "magnetic_order": "none"}, "notes_on_the_results": {"notes": ["Within 1.5 eV of the Fermi level the density of states, per eV and atom and averaged over about 0.1 eV, is highest (1.51) at +0.95 eV. Unaveraged, it is under 0.002, as in a gap or a very light band, from about −2.23 to −1.33 eV."]}, "run_times": {"this_property": ["Our DFT code, r²SCAN single point with density of states, 2 runs (19 atoms, 4×4×4 k-mesh, 7×7×7 k-mesh for the density of states): 52 to 96 s each on 16 vCPUs.", "Of these, the runs added for the analysis of the shells (methods run: r²SCAN) used 26 vCPU-minutes.", "Of these, the runs added for the analysis of the Fermi level (methods run: r²SCAN) used 14 vCPU-minutes.", "A calculation may also rest on runs that weren't added for it."]}}